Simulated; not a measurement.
{"formula": "La3IrGa3Sn2", "space_group": "P-62m", "property": "relaxed structure and formation energy", "method": {"name": "r²SCAN", "program": "dft", "known_error": "On alloys and other crystals with few anions or none in our tests, it missed measured formation enthalpies by 0.05 eV per atom and volumes by 1.5% on average. Its competing phases and elements may have used any of our builds. Put on one zero, their energies agreed within 0.13 meV per atom in nine of ten, but about one magnetic run in fifty ended in another state."}, "notes": ["The values with spin–orbit coupling rest on a further run, with no atom moved. All the others leave it out.", "The hull is built from a list of measured and predicted phases of these elements, in the same method. Most of those were relaxed by a learned potential and then loosely by DFT, which in a few left the potential's cell as it was.", "In our tests the cohesive energies of 22 transition metals missed by 0.4 eV per atom on average, and a compound carries its elements' errors in proportion.", "The states at the Fermi level are averaged over about 0.1 eV.", "The formation energy is relative to double hcp La, fcc Ir, α-Ga and grey Sn.", "Our list of phases has no other structure of this formula, so none was compared.", "r²SCAN puts grey tin, the reference for Sn, about 0.1 eV per atom too far below white tin, the metal (against the real difference in Mehl et al., arXiv:2010.07168). So a metal's formation energy can be about 0.1 eV too high for each Sn atom, as our fit to measured intermetallics also finds, with a wide scatter. That changes its energy above the hull only where elemental Sn is a competing phase."], "values": {"formation_energy_eV_per_atom": -0.77, "energy_above_hull_meV_per_atom": 81, "cohesive_energy_eV_per_atom": 4.54, "band_gap_eV": 0.0, "states_at_fermi_level_per_eV_per_atom": 0.38, "unenhanced_sommerfeld_coefficient_mJ_per_K2_per_mol_of_atoms": 0.89, "density_g_per_cm3": 7.85, "volume_Å3_per_atom": 24.81, "magnetic_order": "none", "formation_energy_with_spin_orbit_eV_per_atom": -0.77, "band_gap_with_spin_orbit_eV": 0.0, "states_at_fermi_level_with_spin_orbit_per_eV_per_atom": 0.39, "dimensions_of_bonding": 3, "is_polar": false, "nearest_neighbours_Å": {"Ir–Ga": 2.76, "La–Ir": 2.93, "Ga–Sn": 3.09}, "neighbours": {"La": "1 Ir at 2.93 Å, 4 Sn at 3.25 Å and 6 Ga (4 at 3.39 and 2 at 3.78 Å)", "Ir": "6 Ga at 2.76 Å and 3 La at 2.93 Å", "Ga": "2 Ir at 2.76 Å, 2 Ga at 2.78 Å, 2 Sn at 3.09 Å and 6 La (4 at 3.39 and 2 at 3.78 Å)", "Sn": "3 Ga at 3.09 Å and 6 La at 3.25 Å"}, "lowest_mixture_of_other_formulas": [{"formula": "La2Ir3Ga5", "space_group": "Ibam", "share_of_atoms": 0.37, "formation_energy_eV_per_atom": -0.831, "structure_is_from": "Alexandria"}, {"formula": "LaSn", "space_group": "Cmcm", "share_of_atoms": 0.296, "formation_energy_eV_per_atom": -0.919, "structure_is_from": "the Materials Project"}, {"formula": "LaGaSn", "space_group": "P3m1", "share_of_atoms": 0.222, "formation_energy_eV_per_atom": -0.811, "structure_is_from": "Alexandria"}, {"formula": "LaGa2", "space_group": "P6/mmm", "share_of_atoms": 0.111, "formation_energy_eV_per_atom": -0.819, "structure_is_from": "the Materials Project"}], "energy_above_that_mixture_meV_per_atom": 81}, "structure": {"cell": {"a": 7.574, "c": 4.494}, "sites": [["La", "3f", 0.387, 0, 0], ["Ir", "1a", 0, 0, 0], ["Ga", "3g", 0.7885, 0, 0.5], ["Sn", "2d", "1/3", "2/3", 0.5]], "relaxed_in": "r²SCAN", "before_relaxation": {"source": "a guess, made by putting other elements into a known structure and scaling its cell", "space_group": "P-62m", "cell": {"a": 7.544, "c": 4.517}, "sites": [["La", "3f", 0.4103, 0, 0], ["Ir", "1a", 0, 0, 0], ["Ga", "3g", 0.7681, 0, 0.5], ["Sn", "2d", "1/3", "2/3", 0.5]]}}, "notes_on_the_results": {"notes": ["DFT reaches this structure both by itself and after a learned potential has taken the relaxation's first steps. No distortion of lower symmetry was looked for, except any that an order of spins or orbitals brings, so the crystal may be unstable against one.", "No lower state came from starting with parallel spins."]}, "run_times": {"relaxation_and_ground_state": ["The learned potential PET-MAD, first guess at the structure, which DFT may not use (9 atoms): 14 s on 4 vCPUs (AMD EPYC).", "r²SCAN single point, 6 runs (9 atoms): from 13 s (200 k-points, light settings) to 26 s (539 k-points) on 4 vCPUs (AMD EPYC), summing to 1.9 min.", "r²SCAN relaxation, 2 runs (9 atoms): 22 s (96 k-points, 4 steps) and 26 s (200 k-points, 5 steps) on 4 vCPUs (AMD EPYC).", "r²SCAN single point with band energies (9 atoms, 243 k-points, bands at 116 k-points): 15 s on 16 vCPUs (AMD EPYC).", "r²SCAN single point with density of states (9 atoms, 112 k-points, 896-point k-mesh for the density of states): 23 s on 4 vCPUs (AMD EPYC).", "r²SCAN+SOC single point with density of states (9 atoms, 112 k-points, 896-point k-mesh for the density of states): 29 s on 16 vCPUs (AMD EPYC).", "Together these used 25 vCPU-minutes."]}}